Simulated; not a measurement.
{"formula": "AgGaP2Se6", "space_group": "P-31c", "property": "point defect", "of": {"defect": "interstitial H"}, "method": {"name": "HSE06 supercell at one k-point, with the atoms held where r²SCAN+rVV10 left them after a search in PBEsol, and corrected for its size", "program": "VASP 6.6.1, with our DFT code for the band gap and the permittivities, and pydefect 0.10.1 for the correction", "known_error": "Hydrogen's levels were 0.09 eV from measured ones on average in eight semiconductors."}, "notes": ["Charges from +1 to −1 were calculated, in a supercell of 60 atoms whose images lie 11.0 Å apart. There, at one mean-value k-point, away from Γ, VASP relaxed 13 defect structures with PBEsol, and then, with r²SCAN+rVV10, the best at each charge that the defect held. A relaxation stops, often at its first step in the second functional, once it is predicted to gain under 4 meV more in the first or 8 meV in the second, and that gain is counted. One that runs out of steps may have up to 50 meV left. The size correction (after Kumagai and Oba) uses a static permittivity of 6.4 to 18.6 by axis.", "Only its likeliest places were calculated, so a lower one may have been missed. Only the nearest neighbours are listed, so longer bonds may be left out.", "The remaining notes are on the crystal's structure and ground state.", "A real form can lie above another if it is made at high pressure or temperature. DFT can also misrank two forms, as r²SCAN puts rutile above anatase, and hcp Co above bcc.", "r²SCAN+rVV10 puts Cu's and Ag's filled d levels too high, so such a compound's gap is typically 0.6 to 1.1 eV too narrow, and can close."], "caution": "The crystal's structure or ground state is in some doubt; see the notes after the results.", "structure": {"cell": {"a": 6.372, "c": 13.404}, "sites": [["Ag", "2c", "1/3", "2/3", 0.25], ["Ga", "2a", 0, 0, 0.25], ["P", "4f", "1/3", "2/3", 0.6665], ["Se", "12i", 0.0171, 0.32, 0.6222]], "relaxed_in": "r²SCAN+rVV10", "starting_structure": "a measured one from the Crystallography Open Database"}, "values": {"host_band_gap_eV": 1.36, "stable_charges": [1, -1], "transition_levels": [{"charges": "+1/-1", "above_valence_band_eV": 0.96, "below_conduction_band_eV": 0.4}]}, "ground_state": {"method": "r²SCAN+rVV10", "program": "our DFT code", "energy_above_hull_meV_per_atom": 6, "magnetic_order": "none"}, "notes_on_the_results": {"notes": ["VASP then ran HSE06 on four of the defect's structures and on the perfect cell, with the atoms held. Those are the states that were stable in r²SCAN or might become so, and the hybrid hasn't tested any other charge. The valence-band top is the perfect cell's highest level, moved by r²SCAN's step from its k-point to the true top, and the gap of 1.4 eV is HSE06's by our DFT code.", "As the Fermi level rises through the gap, the defect's charge goes from +1 to −1. (+1/−1) lies 0.96 eV above the valence-band top and 0.40 eV below the conduction-band bottom. It takes more than one electron at once (negative U), and there the charge 0 lies 0.38 eV higher by a hydrogen-like estimate.", "Counting from the valence-band top, the study from r²SCAN+rVV10's energies, in the same gap, has (+1/−1) at 0.85 eV.", "At a charge of +1, it has 1 Se at 1.50 Å. At a charge of −1, it has 1 P at 1.40 Å.", "The remaining notes are on the crystal's structure and ground state.", "The crystal lies 6 meV per atom above another structure of this formula, a measured one (COD 1509346) in space group Pbca."]}, "run_times": {"this_property": ["Our DFT code, r²SCAN single point, 2 runs (20 atoms): 14 s (32 k-points) and 25 s (108 k-points) on 4 vCPUs (AMD EPYC).", "Our DFT code, r²SCAN single point with band energies, 3 runs (20 atoms, 75 k-points): from 13 s (bands at 33 k-points) to 18 s (bands at 54 k-points) on 16 vCPUs (AMD EPYC), summing to 44 s.", "Our DFT code, HSE06 single point with band energies (20 atoms, 48 k-points, bands at 2 k-points): 2.4 min on 32 vCPUs (AMD EPYC).", "Our DFT code, r²SCAN single point with band energies (20 atoms, 48 k-points, bands at 4 k-points): 22 s on 4 vCPUs (AMD EPYC).", "Our DFT code, r²SCAN DFPT Γ-point phonons, permittivity and Born charges with their ground state (20 atoms, 75 k-points, 147-point k-mesh for the density and further k-points of its own for the field's response): 2.8 min on 16 vCPUs (AMD EPYC).", "pydefect, finite-size charge corrections, 22 runs: 2 to 4 s each on 4 vCPUs, summing to 54 s.", "Its runs, timed or not, include those on the perfect crystal, and the semilocal search for the defect's structures."]}}